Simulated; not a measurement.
{"formula": "Dy2Mo3O10(SeO3)2·H2O", "space_group": "P2_1/m", "property": "band gap", "method": {"name": "HSE06, without phonons or spin–orbit coupling", "program": "our DFT code", "known_error": "In our tests on 25 oxides of early transition metals to which it gave 2 to 4 eV, HSE06 missed the measured gap, mostly an edge of absorption, by 0.4 eV on average, and was usually too wide."}, "notes": ["HSE06's band edges were sought on its k-mesh, at points where the ground state's bands lie at or near their edges, and where its own levels pointed to a narrower gap. So a place that symmetry doesn't fix is usually taken from those bands, and is only rough.", "Real 4f levels can lie within the gap, and absorb light below it.", "Coordinates of k are in the reciprocal axes of the conventional cell.", "The remaining notes are on the crystal's structure and ground state.", "Dy is calculated as trivalent, with its 4f electrons held in the core, so their moment and levels are left out. Its PAW file is pslibrary's, regenerated with an added f projector that was set by agreement with VASP."], "values": {"band_gap_eV": 2.51, "gap_type": "indirect", "valence_top_at": "zone-boundary point k = (0.5, 0, 0)", "conduction_bottom_at": "zone-boundary point k = (0.5, 0.5, 0)", "least_direct_gap_eV": 2.69, "least_direct_gap_at": "near k = (0.5, 0.43, −0.05)"}, "structure": {"cell": {"a": 6.762, "b": 7.196, "c": 14.148, "beta": 99.56}, "sites": [["Dy", "2e", 0.1172, 0.25, 0.0393], ["Dy", "2e", 0.7531, 0.25, 0.6228], ["Mo", "2e", 0.6332, 0.25, 0.1674], ["Mo", "4f", 0.2889, 0.0042, 0.6372], ["H", "4f", 0.2518, 0.1434, 0.8549], ["Se", "2e", 0.2452, 0.25, 0.3089], ["Se", "2e", 0.708, 0.25, 0.8841], ["O", "2e", 0.201, 0.25, 0.8866], ["O", "2e", 0.3021, 0.25, 0.1975], ["O", "2e", 0.4061, 0.25, 0.6308], ["O", "2e", 0.4788, 0.25, 0.0561], ["O", "2e", 0.7309, 0.25, 0.3239], ["O", "2e", 0.786, 0.25, 0.7776], ["O", "2e", 0.8744, 0.25, 0.1386], ["O", "4f", 0.0472, 0.0732, 0.6445], ["O", "4f", 0.1506, 0.5736, 0.0551], ["O", "4f", 0.2656, 0.5659, 0.5187], ["O", "4f", 0.3826, 0.061, 0.3566], ["O", "4f", 0.3764, 0.5057, 0.7857]], "relaxed_in": "r²SCAN", "starting_structure": "a measured one from the Crystallography Open Database"}, "ground_state": {"method": "r²SCAN", "program": "our DFT code", "energy_above_hull_meV_per_atom": 0, "band_gap_eV": 1.63, "magnetic_order_without_4f_moments": "none"}, "run_times": {"this_property": ["Our DFT code, HSE06 single point with band energies (52 atoms, 18 k-points, bands at 7 k-points): 10 min on 32 vCPUs (AMD EPYC)."]}}